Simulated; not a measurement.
{"formula": "TaNb2Se2S4", "space_group": "P3m1", "property": "a calculation that gave no result", "of": {"calculation": "magnetocrystalline anisotropy", "settings": {"functional": "r2SCAN", "self-consistent": false}}, "method": {"name": "magnetocrystalline anisotropy, for the crystal as relaxed in r²SCAN+rVV10", "program": "dft"}, "notes": ["The remaining notes are on the crystal's structure and ground state.", "r²SCAN+rVV10 can give a metal moments that are too large, or that the real one lacks, and can choose the wrong order."], "caution": "The crystal's structure or ground state is in some doubt; see the notes after the results.", "structure": {"cell": {"a": 3.38, "c": 19.284}, "sites": [["Ta", "1a", 0, 0, 0], ["Nb", "1a", 0, 0, 0.3542], ["Nb", "1b", "1/3", "2/3", 0.6712], ["Se", "1b", "1/3", "2/3", 0.0876], ["Se", "1b", "1/3", "2/3", 0.9124], ["S", "1a", 0, 0, 0.5911], ["S", "1a", 0, 0, 0.7516], ["S", "1b", "1/3", "2/3", 0.274], ["S", "1b", "1/3", "2/3", 0.4344]], "relaxed_in": "r²SCAN+rVV10", "starting_structure": "a calculated one from the Alexandria database"}, "ground_state": {"method": "r²SCAN+rVV10", "program": "dft", "energy_above_hull_meV_per_atom": 41, "magnetic_order": "ferromagnetic", "kind_of_order_is_decided_in_this_method": false}, "notes_on_the_results": {"notes": ["The anisotropy is not settled, since the spins' response to spin–orbit coupling could not be solved.", "The remaining notes are on the crystal's structure and ground state.", "The magnetic order is undecided, since the lowest states are too close to rank with confidence."]}, "run_times": {"this_calculation": ["r²SCAN single point with force-theorem magnetic anisotropy, stopped by an error (9 atoms, 242 k-points, spin-polarised): 42 s on 16 vCPUs (AMD EPYC)."]}}